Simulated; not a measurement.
{"formula": "YAg3F6", "space_group": "R-3c", "property": "electronic permittivity and Born charges", "method": {"name": "HSE06 perturbation theory, with the ions held, on the structure from r²SCAN", "program": "dft", "known_error": "In our tests of HSE06 on 19 crystals without moments, the electronic permittivity was typically 2% from the measured one, and at worst 35% too low."}, "notes": ["The indices and the reflectance, at normal incidence, hold well below the gap and above the vibrations, and the polarisability is by Clausius and Mossotti's relation. A single permittivity is a mean over directions, and the single index and the reflectance follow from the mean electronic permittivity. The principal indices are listed lowest first, and the birefringence is their spread.", "Tensors have x along a and y in the plane of a and b, and a Born tensor is that of the atom at its site's listed position, with a row for each direction of the field.", "The remaining notes are on the crystal's structure and ground state.", "r²SCAN puts Cu's and Ag's filled d levels too high, so such a compound's gap is typically 1 to 2 eV too narrow, and can close."], "caution": "Some of these results are doubtful; see the notes after them.", "structure": {"cell": {"a": 10.989, "c": 9.246}, "sites": [["Ag", "18e", 0.3159, 0, 0.25], ["Y", "6b", 0, 0, 0], ["F", "36f", 0.1039, 0.1968, 0.381]], "relaxed_in": "r²SCAN", "starting_structure": "a calculated one from the Alexandria database"}, "values": {"electronic_permittivity": 2.61, "refractive_index": 1.62, "principal_refractive_indices": [1.607, 1.607, 1.636], "birefringence": 0.029, "reflectance_below_the_gap": 0.056, "electronic_polarisability_Å3_per_formula_unit": 13.5, "electronic_permittivity_tensor": [[2.58, 0, 0], [0, 2.58, 0], [0, 0, 2.68]], "born_charges_e": [{"site": "Ag", "mean": 1.27, "tensor": [[1.2, 0, 0], [0, 1.64, -0.23], [0, -0.21, 0.96]]}, {"site": "Y", "mean": 3.76, "tensor": [[4.05, -0.04, 0], [0.04, 4.05, 0], [0, 0, 3.18]]}, {"site": "F", "mean": -1.26, "tensor": [[-1.2, -0.11, -0.09], [-0.07, -1.58, 0.38], [-0.1, 0.35, -1.01]]}]}, "ground_state": {"method": "r²SCAN", "program": "dft", "energy_above_hull_meV_per_atom": 113, "magnetic_order": "none"}, "notes_on_the_results": {"notes": ["The structure's stability wasn't tested in HSE06. In r²SCAN a vibration at Γ is imaginary, at 34i cm⁻¹.", "The remaining notes are on the crystal's structure and ground state.", "The crystal's relaxation moved far from the starting structure."]}, "run_times": {"this_property": ["HSE06 single point (20 atoms, 3×3×3 k-mesh): 41 s on 16 vCPUs (Intel Xeon).", "HSE06 DFPT permittivity and Born charges with their ground state (20 atoms, 3×3×3 k-mesh, further k-points of its own for the field's response): 83 s on 32 vCPUs (Intel Xeon).", "Together these used 55 vCPU-minutes."]}}